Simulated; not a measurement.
{"formula": "BaYAuTe2S", "space_group": "Cmcm", "property": "electric field gradients and quadrupole couplings", "method": {"name": "r²SCAN+rVV10", "program": "dft", "known_error": "These runs use's own PAW data, which differ from the ground state's."}, "notes": ["The gradients are for atoms at rest. Vzz is the tensor's principal value of largest size. A coupling is the size of eQVzz/h, for the isotope's tabulated quadrupole moment Q (Stone, IAEA, INDC(NDS)-0833, 2021).", "Spin–orbit coupling is left out, which can move the gradients at and beside Au and Te. In our tests it moved some heavy elements' by next to nothing, and Bi's in Bi₂Se₃ by over half.", "The remaining notes are on the crystal's structure and ground state.", "Without spin–orbit coupling, a narrow gap in r²SCAN+rVV10 of a compound of Sb, Te, Hg or Tl can be too wide as well as too narrow."], "structure": {"cell": {"a": 4.35, "b": 14.744, "c": 10.708}, "sites": [["Ba", "4c", 0, 0.2715, 0.25], ["Y", "4a", 0, 0, 0], ["Au", "4c", 0, 0.5232, 0.25], ["Te", "8f", 0, 0.3561, 0.5544], ["S", "4c", 0, 0.9311, 0.25]], "relaxed_in": "r²SCAN+rVV10", "starting_structure": "a calculated one from the Open Quantum Materials Database"}, "values": {"sites": {"Ba": {"Vzz_1e21_V_per_m2": -1.11, "asymmetry": 0.59, "isotope": "137Ba", "quadrupole_coupling_size_MHz": 6.34, "highest_NQR_line_MHz": 3.35}, "Y": {"Vzz_1e21_V_per_m2": -1.59, "asymmetry": 0.79}, "Au": {"Vzz_1e21_V_per_m2": -2.25, "asymmetry": 0.75, "Vzz_axis": "along c", "isotope": "197Au", "quadrupole_coupling_size_MHz": 29.7, "highest_NQR_line_MHz": 16.2}, "Te": {"Vzz_1e21_V_per_m2": 22.9, "asymmetry": 0.04}, "S": {"Vzz_1e21_V_per_m2": 7.03, "asymmetry": 0.68, "isotope": "33S", "quadrupole_coupling_size_MHz": 11.8, "highest_NQR_line_MHz": 6.34}}}, "ground_state": {"method": "r²SCAN+rVV10", "program": "dft", "energy_above_hull_meV_per_atom": 73, "magnetic_order": "none"}, "notes_on_the_results": {"notes": ["By Löwdin's projections in the DFT code, Au's d orbitals hold 9.74 electrons, and dxy + dx²−y² − (dxz + dyz)/2 − dz² is +0.01, with z along the axis of Vzz. These counts move charge from anions to cations, so they compare only between sites with like neighbours, and to about 0.03 electron. A positive imbalance makes Vzz more positive, but uneven p orbitals, which aren't counted, often outweigh it.", "The gradient at Au is less sure than the known error says. Those of linear gold(I) were 11 to 38% too small, and those of square-planar gold(III) up to 1.9 mm/s off, most of all where the measured one is near zero."]}, "run_times": {"this_property": ["r²SCAN+rVV10 single point with electric field gradients (12 atoms, 120 k-points): 28 s on 4 vCPUs (Intel Xeon).", "r²SCAN+rVV10 single point (12 atoms, 120 k-points): 29 s on 4 vCPUs (AMD EPYC).", "Together these used 3.8 vCPU-minutes."]}}